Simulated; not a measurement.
{"material": "A free film of monoclinic (P2₁/c) ZrO2 with (011) faces, 8 layers of cations thick, at its crystal's own lattice, with 1 × (HCl taken up) on each face of the cell", "series": ["A free film of monoclinic (P2₁/c) ZrO2 with (011) faces, 8 layers of cations thick, at its crystal's own lattice, with both faces ended alike. What changes is the ending.", "A free film of a compound in the phase monoclinic (P2₁/c) with (011) faces, 8 layers of cations thick, at its crystal's own lattice, with 1 × (HCl taken up) on each face of the cell. What changes is the compound.", "A free film of monoclinic (P2₁/c) ZrO2 with (011) faces, 8 layers of cations thick, at its crystal's own lattice, with n × (HCl taken up) on each face of the cell. What changes is the number n.", "A free film of ZrO2 with faces that come from the fluorite cube's {110}, 8 layers of cations thick, at its crystal's own lattice, with 1 × (HCl taken up) on each face of the cell. What changes is the phase and its face."], "method": "Plane-wave PAW DFT in VASP 6.6.1, with static nuclei and a 600 eV cutoff, on a neutral periodic film of Zr16O32Cl2H2 with 14 Å of vacuum and a dipole correction. It was cut from the crystal's r²SCAN+rVV10 structure (indexed on a cell of 5.130, 5.234 and 5.291 Å at 90.0°, 99.1° and 90.0°), with a face of 5.130 × 7.442 Å at 83.5°. Energies are on a 3×1 k-mesh that is shifted off Γ. Levels are on a 2×2 one with Γ, which can miss a band's edge, and so are HSE06's energies, as differences from r²SCAN+rVV10's. One-shot HSE06 is HSE06's energy and levels on r²SCAN+rVV10's orbitals, without self-consistency. There is no vibrational energy, substrate or electrode. The learned potential PET-MAD, with an electrostatic term of ours, relaxed 423 arrangements of a face on 1 cut of the crystal, with the inside held, and then 37 whole films. With its steps, r²SCAN+rVV10 relaxed 1 structure. No larger cell was searched, and no other phase unless the film fell into it. Every atom was free, with no symmetry. The other functionals' values are single points on that structure and on its crystal's. By our own marks, a film keeps its phase if at most a twentieth of its middle layers' bonds break, as few are new, and as vectors they lie within 0.42 Å of the crystal's on average. A bond that moves by over 1.2 Å counts as broken.", "known_errors": ["We have no measured energy for this sort of ending.", "The crystals' ionisation energies in HSE06, one-shot or self-consistent, against 9 from photoemission on oxides and GaN: 7% off on average (our mark is 10%), and 3 are too large in size; the changes between them are 71% off (mark 50%), and 24 of 27 go the right way. This missed our marks.", "A search with twice the effort, from another seed, found a lower form, by over 0.02 J/m², in 3 of 34 films with an ending or moved ions that keep their phase. The largest gain was 0.09 J/m², or 8% of their mean surface energy.", "The records give the forms so found, but a film with no such start may have missed as much.", "With hydrogen on the faces, the levels depend on which of several nearly tied arrangements is lowest. In 33 of our first 94 watered films with several forms, those within 0.1 eV of each other differed by over 0.5 eV in the vacuum's step, and by up to 1.9 eV, or 30% of an ionisation energy.", "In PBEsol, Quantum ESPRESSO's energies for each area differ from VASP's by 1.1% on average, in 82 of our bare films.", "On average over the 319 of our bare ZrO2 films that had both, one-shot HSE06 differs from self-consistent HSE06 by 0.2% in the energy for each area, +0.05 eV (+0.6%) in the ionisation energy and +0.12 eV (+2.4%) in the gap."], "thickness_at_the_crystal's_density_nm": 1.48, "r²SCAN+rVV10_phase": "Of the 78 bonds that its middle has as cut, it has broken 0, and it has made 0 new. As vectors they lie 0.09 Å from the crystal's. The coordination there is 6.7. So it keeps its phase.", "energies": {"about": "The film's energy over that of its crystal and the gases, for the area of its two faces, so it's their mean. The cell takes up 2 HCl, as free molecules at 0 K.", "surface_energy_J_per_m2": {"r²SCAN+rVV10": 0.635, "r²SCAN": 0.478, "PBEsol": 0.459, "LDA": 0.54, "one-shot HSE06": 0.397, "spread_as_percent_of_the_main_value": 37}, "the_compound's_usual_phase": "monoclinic (P2₁/c)", "the_film's_energy_over_that_phase's_crystal_and_the_gases_meV_per_cation": {"r²SCAN+rVV10": 187.9, "r²SCAN": 141.5, "PBEsol": 135.8, "LDA": 159.9, "one-shot HSE06": 117.4}, "coverage": "2.64 × (HCl taken up) per nm²", "energy_of_the_change_from_the_bare_film_eV": {"for": "each (HCl taken up)", "r²SCAN+rVV10": -2.762, "r²SCAN": -2.63, "PBEsol": -2.442, "LDA": -2.72, "one-shot HSE06": -2.579, "methods_agree_on_the_sign": "yes"}}, "r²SCAN+rVV10_stress": {"about": "The film's stress beyond its crystal's, as the mean of its two faces. It's positive where a face would shrink, and x is along the cell's first axis.", "surface_stress_N_per_m": {"xx": -1.73, "yy": 1.69, "xy": 0.15}}, "levels_eV": {"the_top's_vacuum_over_the_bottom's": {"r²SCAN+rVV10": 0.0, "r²SCAN": 0.0, "PBEsol": 0.0, "LDA": 0.0}, "about_the_edges": "Against the vacuum beside each face. The film's own edges are its last filled and first empty levels, wherever in the film they lie. The crystal's edges are those of the bulk, placed by the mean potential at the middle layers' cations, so they leave out surface states and confinement.", "the_film's_own_edges": {"r²SCAN+rVV10": {"top": {"ionisation_energy": 8.02, "electron_affinity": 3.74}, "bottom": {"ionisation_energy": 8.02, "electron_affinity": 3.74}, "gap": 4.28}, "one-shot HSE06": {"top": {"ionisation_energy": 8.75, "electron_affinity": 3.29}, "bottom": {"ionisation_energy": 8.76, "electron_affinity": 3.29}, "gap": 5.46}}, "the_crystal's_edges": {"r²SCAN+rVV10": {"top": {"ionisation_energy": 8.0, "electron_affinity": 3.86}, "bottom": {"ionisation_energy": 8.0, "electron_affinity": 3.86}, "gap": 4.15}, "one-shot HSE06": {"top": {"ionisation_energy": 8.73, "electron_affinity": 3.42}, "bottom": {"ionisation_energy": 8.73, "electron_affinity": 3.42}, "gap": 5.31}}, "change_in_the_crystal's_ionisation_energy_from_the_bare_film_as_the_faces'_mean": {"r²SCAN+rVV10": 1.71, "one-shot HSE06": 1.71, "methods_agree_on_the_sign": "yes"}}, "r²SCAN+rVV10_structure": {"about": "Coordinations are Hoppe's effective ones, with their weighted bond lengths. An anion's charge is Bader's, with its hydrogens'. A face's anions are those down to 1.2 Å under its outer layer of cations.", "space_group_within_0.05_A": "P-1", "its_cut_leaves_two_like_faces": true, "the_crystal": {"coordination": 6.7, "bond_A": 2.143, "bader_charge_e": 2.67, "anions": ["4 O on 3 cations at 2.10 Å, -1.31 e", "4 O on 4 cations at 2.21 Å, -1.36 e"]}, "layers_of_cations_from_the_top": {"coordination": [5.9, 6.7, 6.8, 6.7, 6.7, 6.8, 6.7, 5.9], "bond_A": [2.146, 2.14, 2.14, 2.14, 2.14, 2.14, 2.14, 2.146], "bader_charge_e": [2.64, 2.67, 2.68, 2.67, 2.67, 2.68, 2.67, 2.64]}, "spacings_between_them_A": [1.427, 2.204, 1.537, 2.164, 1.537, 2.204, 1.427], "their_changes_from_the_crystal's_percent": [-8.1, 2.7, -0.9, 0.9, -1.0, 2.7, -8.0], "each_face's_anions_and_any_foreign_ones_inside": {"top": ["1 Cl on 1 cation at 2.41 Å, -0.68 e", "4 O on 3 cations at 2.11 Å, -1.31 e", "1 OH on 2 cations at 2.19 Å, -0.68 e"], "bottom": ["1 Cl on 1 cation at 2.41 Å, -0.68 e", "4 O on 3 cations at 2.11 Å, -1.31 e", "1 OH on 2 cations at 2.19 Å, -0.68 e"]}, "cell_A": [[5.13, 0.0, 0.0], [0.84, 7.395, 0.0], [0.0, 0.0, 31.4]], "fractional_positions": {"Cl": "0.4736 0.8863 0.7770; 0.4646 0.6285 0.2230", "H": "0.2561 0.5882 0.7421; 0.6829 0.9264 0.2580", "O": "0.2742 0.5018 0.7190; 0.8513 0.1219 0.7068; 0.7714 0.6331 0.7016; 0.3903 0.1596 0.6834; 0.2803 0.8353 0.6751; 0.9225 0.3623 0.6476; 0.8204 0.8811 0.6437; 0.4341 0.4718 0.6396; 0.3369 0.0154 0.5977; 0.9561 0.6211 0.5923; 0.8564 0.1422 0.5865; 0.4894 0.6652 0.5629; 0.3656 0.3425 0.5555; 0.9977 0.8663 0.5313; 0.8999 0.3894 0.5261; 0.5187 0.9912 0.5207; 0.4202 0.5240 0.4794; 0.0390 0.1258 0.4740; 0.9412 0.6489 0.4688; 0.5734 0.1728 0.4445; 0.4494 0.8501 0.4372; 0.0825 0.3731 0.4136; 0.9828 0.8940 0.4078; 0.6021 0.4999 0.4024; 0.5048 0.0429 0.3605; 0.1187 0.6339 0.3563; 0.0163 0.1527 0.3525; 0.6587 0.6794 0.3249; 0.5486 0.3552 0.3166; 0.1675 0.8817 0.2984; 0.0876 0.3928 0.2932; 0.6648 0.0128 0.2811", "Zr": "0.6062 0.9138 0.7040; 0.6227 0.3698 0.6941; 0.0778 0.6242 0.6586; 0.0872 0.0851 0.6487; 0.6849 0.4186 0.5881; 0.6901 0.8780 0.5787; 0.1663 0.1305 0.5396; 0.1722 0.5902 0.5294; 0.7668 0.9249 0.4707; 0.7726 0.3848 0.4605; 0.2489 0.6372 0.4213; 0.2540 0.0967 0.4119; 0.8519 0.4300 0.3514; 0.8612 0.8905 0.3415; 0.3162 0.1447 0.3060; 0.3328 0.6007 0.2960"}}, "run_times": ["a crystal's r²SCAN+rVV10 relaxation in VASP, with steps from PET-MAD (12 atoms): 274 s on 16 vCPUs (AMD EPYC).", "a search of the faces with the learned potential PET-MAD, 5 runs (48 to 52 atoms): 86 to 314 s each on 16 vCPUs (AMD EPYC).", "a film's r²SCAN+rVV10 relaxation in VASP, with steps from PET-MAD, 2 runs (48 to 52 atoms): 653 to 1,523 s each on 16 vCPUs (AMD EPYC).", "relaxations with the learned potential PET-MAD, 3 runs (48 to 52 atoms): 33 to 69 s each on 8 vCPUs (AMD EPYC, Intel Xeon).", "a film's single points in VASP, in r²SCAN+rVV10, r²SCAN, PBEsol and the LDA, with Bader's charges by critic2, 2 runs (48 to 52 atoms): 1,017 to 1,137 s each on 16 vCPUs (AMD EPYC).", "a film's one-shot HSE06 single point in VASP, after one in r²SCAN+rVV10, 2 runs (48 to 52 atoms): 877 to 903 s each on 16 vCPUs (AMD EPYC, Intel Xeon).", "a crystal's single points in VASP, in r²SCAN+rVV10, r²SCAN, PBEsol and the LDA, with Bader's charges by critic2 (12 atoms): 224 s on 8 vCPUs (AMD EPYC).", "a crystal's one-shot HSE06 single point in VASP, after one in r²SCAN+rVV10, 2 runs (12 atoms): 176 to 197 s each on 8 vCPUs (AMD EPYC).", "a crystal's single points in VASP, in r²SCAN+rVV10, r²SCAN, PBEsol and the LDA, with Bader's charges by critic2 (12 atoms): 179 s on 16 vCPUs (AMD EPYC).", "a film's HSE06 single point in VASP, after one in r²SCAN+rVV10 (48 atoms): 4,345 s on 32 vCPUs (AMD EPYC).", "a crystal's HSE06 single point in VASP, after one in r²SCAN+rVV10 (12 atoms): 1,175 s on 32 vCPUs (AMD EPYC).", "a molecule's r²SCAN+rVV10 relaxation in VASP, and its single points in the other functionals (2 atoms): 239 s on 16 vCPUs (AMD EPYC)."]}